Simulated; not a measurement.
{"material": "monolayer h-BN on Bi(01-12)", "family": "monolayer boron nitride on conductors", "design": {"channel": "h-BN", "contact": "Bi", "face": "(01-12)"}, "system": "monolayer h-BN on Bi(01-12)", "channel": "h-BN", "contact": "Bi", "contact_structure": "arsenic type", "contact_face": "(01-12)", "method": "One unstrained sheet on a slab of the contact, relaxed in r²SCAN+rVV10 by our DFT code, with 0.1 eV of Gaussian smearing, from a structure that the learned potential PET-MAD had chosen and relaxed. The free sheet's HSE06 band edges, with spin–orbit shifts from r²SCAN in VASP, are placed by the electrostatic potential at the sheet's innermost atoms. The values are the cells' weighted mean.", "check_against_measurements": {"summary": "Against published spectra on nine clean conductors (graphite, and faces of Cu, Ni, Pt, Ir, Rh and Ru, such as those of Fernandez et al.), the hole barriers were all too low, by 0.49 eV on average. The change from one contact to another was 0.40 eV off (root mean square), against 0.93 for predicting no change, or 0.39 against 0.52 without Ni. Rh counts at the upper of its two bands, and Ru at an upper band that was read by eye from a figure of Brugger et al. (2008). With the value that they state, the change is 1.14 eV off, against 1.44. A tenth measured contact gave no result. The other properties, the metallic compounds and the layered conductors but graphite weren't compared. These figures are from single relaxations, with no second start close to the contact.", "properties": {"hole barrier": {"bar": "missed, with an error in a change of 1.14 eV if Ru counts at its source's own value, against a bar of 0.40 and 1.44 for predicting no change, though the least resolved change rests on the 0.40 eV that its upper band gives", "least_change_taken_as_resolved": "0.4 eV"}}}, "limits": "This is an ideal, clean and static contact to an undoped sheet, unlike a metal that is evaporated straight onto one. The free sheet's edges are moved rigidly, which leaves out the contact's screening of the gap and the mixing of their states. Barriers read from transistors can be far lower. Only pure Fe, Co and Ni have spin, and no charge density wave is looked for. The sheet can shift one thin slab's work function by up to about 0.3 eV.", "caution": "Some of these results are doubtful; see the notes after them.", "definitions": "The electron barrier is the sheet's conduction edge less the Fermi level, and the hole barrier the Fermi level less its valence edge. The spacing is between the two facing planes of atoms. The work of separation parts the two without letting either relax.", "free_sheet": {"structure": "honeycomb", "lattice_A": [2.499, 2.499], "ionisation_energy_eV": 6.576, "electron_affinity_eV": 0.955}, "values": {"electron_barrier_eV": 2.85, "hole_barrier_eV": 2.771, "work_function_of_slab_underside_eV": 4.185, "vacuum_level_change_on_adding_sheet_eV": -0.315, "rigid_work_of_separation_J_per_m2": 0.275, "spacing_between_outer_planes_A": 3.675}, "cells": [{"contact_thickness": "6 planes", "contact_strains": [0.0126, -0.0123], "area_A2": 129.84, "weight": 0.5, "values": {"electron_barrier_eV": 2.91, "hole_barrier_eV": 2.711, "work_function_of_slab_underside_eV": 4.259, "vacuum_level_change_on_adding_sheet_eV": -0.331, "rigid_work_of_separation_J_per_m2": 0.271, "spacing_between_outer_planes_A": 3.685}, "largest_force_eV_per_A": 0.015, "structure_from_learned_potential": {"cell_A": [[-2.499, 8.658, 0.0], [-14.997, 0.0, 0.0], [0.0, 0.0, 24.085]], "symbols": ["B", "N", "B", "N", "B", "N", "B", "N", "B", "N", "B", "N", "B", "N", "B", "N", "B", "N", "B", "N", "B", "N", "B", "N", "B", "N", "B", "N", "B", "N", "B", "N", "B", "N", "B", "N", "B", "N", "B", "N", "B", "N", "B", "N", "B", "N", "B", "N", "Bi", "Bi", "Bi", "Bi", "Bi", "Bi", "Bi", "Bi", "Bi", "Bi", "Bi", "Bi", "Bi", "Bi", "Bi", "Bi", "Bi", "Bi", "Bi", "Bi", "Bi", "Bi", "Bi", "Bi", "Bi", "Bi", "Bi", "Bi", "Bi", "Bi", "Bi", "Bi", "Bi", "Bi", "Bi", "Bi"], "positions_A": [[-18.139, 5.518, 17.076], [-18.139, 6.962, 17.076], [-19.388, 7.683, 17.073], [-19.389, 9.126, 17.073], [-20.64, 9.847, 17.077], [-20.639, 11.29, 17.076], [-21.887, 12.012, 17.079], [-21.888, 13.454, 17.068], [-15.639, 5.52, 17.08], [-15.639, 6.961, 17.079], [-16.888, 7.681, 17.084], [-16.888, 9.126, 17.085], [-18.139, 9.848, 17.078], [-18.14, 11.291, 17.07], [-19.39, 12.011, 17.076], [-19.388, 13.455, 17.078], [-13.14, 5.517, 17.075], [-13.14, 6.96, 17.074], [-14.391, 7.683, 17.081], [-14.391, 9.126, 17.077], [-15.639, 9.847, 17.079], [-15.639, 11.291, 17.08], [-16.89, 12.012, 17.073], [-16.889, 13.455, 17.074], [-10.64, 5.518, 17.08], [-10.641, 6.961, 17.077], [-11.89, 7.683, 17.075], [-11.891, 9.126, 17.075], [-13.142, 9.846, 17.083], [-13.14, 11.29, 17.081], [-14.389, 12.012, 17.083], [-14.39, 13.455, 17.078], [-8.141, 5.52, 17.076], [-8.142, 6.962, 17.082], [-9.391, 7.682, 17.08], [-9.391, 9.126, 17.077], [-10.642, 9.848, 17.069], [-10.642, 11.291, 17.058], [-11.891, 12.012, 17.069], [-11.89, 13.456, 17.072], [-5.641, 5.518, 17.069], [-5.64, 6.961, 17.072], [-6.892, 7.684, 17.082], [-6.892, 9.126, 17.074], [-8.14, 9.847, 17.078], [-8.141, 11.29, 17.082], [-9.392, 12.012, 17.071], [-9.39, 13.456, 17.069], [0.268, 0.05, 13.467], [-0.965, 4.388, 13.473], [-5.542, 2.952, 13.479], [-10.115, 1.524, 13.477], [-6.797, 7.256, 13.471], [-11.385, 5.847, 13.467], [-8.107, 4.55, 13.394], [-6.842, 0.238, 13.389], [-13.929, 7.475, 13.39], [-3.531, 6.001, 13.384], [-12.681, 3.135, 13.387], [-2.271, 1.686, 13.393], [-3.916, 5.851, 10.241], [-2.667, 1.522, 10.241], [-7.249, 0.078, 10.241], [-14.331, 7.294, 10.241], [-8.499, 4.408, 10.241], [-13.081, 2.965, 10.241], [-9.849, 1.621, 10.305], [-11.099, 5.95, 10.305], [-15.681, 4.507, 10.305], [-5.267, 3.064, 10.305], [-14.431, 0.178, 10.305], [-6.516, 7.393, 10.305], [-5.333, 3.043, 7.111], [-6.583, 7.372, 7.111], [-11.165, 5.929, 7.111], [-15.748, 4.486, 7.111], [-9.916, 1.6, 7.111], [-14.498, 0.157, 7.111], [-13.765, 7.472, 7.0], [-12.516, 3.143, 7.0], [-2.101, 1.7, 7.0], [-6.684, 0.257, 7.0], [-3.351, 6.029, 7.0], [-7.933, 4.586, 7.0]]}, "structure_after_dft": {"cell_A": [[-2.499, 8.658, 0.0], [-14.997, 0.0, 0.0], [0.0, 0.0, 24.085]], "symbols": ["B", "N", "B", "N", "B", "N", "B", "N", "B", "N", "B", "N", "B", "N", "B", "N", "B", "N", "B", "N", "B", "N", "B", "N", "B", "N", "B", "N", "B", "N", "B", "N", "B", "N", "B", "N", "B", "N", "B", "N", "B", "N", "B", "N", "B", "N", "B", "N", "Bi", "Bi", "Bi", "Bi", "Bi", "Bi", "Bi", "Bi", "Bi", "Bi", "Bi", "Bi", "Bi", "Bi", "Bi", "Bi", "Bi", "Bi", "Bi", "Bi", "Bi", "Bi", "Bi", "Bi", "Bi", "Bi", "Bi", "Bi", "Bi", "Bi", "Bi", "Bi", "Bi", "Bi", "Bi", "Bi"], "positions_A": [[-18.141, 5.512, 17.087], [-18.141, 6.956, 17.092], [-19.391, 7.677, 17.083], [-19.391, 9.12, 17.084], [-20.64, 9.842, 17.077], [-20.64, 11.285, 17.082], [-21.89, 12.007, 17.08], [-21.89, 13.449, 17.081], [-15.641, 5.513, 17.083], [-15.642, 6.956, 17.083], [-16.891, 7.677, 17.088], [-16.891, 9.12, 17.095], [-18.141, 9.842, 17.086], [-18.141, 11.285, 17.086], [-19.391, 12.006, 17.085], [-19.39, 13.449, 17.096], [-13.142, 5.513, 17.086], [-13.142, 6.956, 17.088], [-14.392, 7.678, 17.081], [-14.392, 9.121, 17.086], [-15.641, 9.842, 17.087], [-15.641, 11.285, 17.088], [-16.891, 12.007, 17.083], [-16.891, 13.45, 17.083], [-10.642, 5.513, 17.084], [-10.643, 6.956, 17.084], [-11.892, 7.678, 17.082], [-11.892, 9.121, 17.081], [-13.142, 9.842, 17.082], [-13.142, 11.286, 17.091], [-14.391, 12.007, 17.09], [-14.392, 13.45, 17.095], [-8.143, 5.513, 17.08], [-8.143, 6.956, 17.086], [-9.393, 7.677, 17.081], [-9.393, 9.121, 17.081], [-10.643, 9.843, 17.075], [-10.643, 11.285, 17.073], [-11.892, 12.007, 17.078], [-11.892, 13.45, 17.082], [-5.644, 5.513, 17.079], [-5.643, 6.956, 17.083], [-6.894, 7.678, 17.078], [-6.894, 9.121, 17.078], [-8.143, 9.842, 17.08], [-8.143, 11.285, 17.088], [-9.393, 12.007, 17.078], [-9.393, 13.45, 17.082], [0.311, 0.068, 13.396], [-0.953, 4.397, 13.4], [-5.522, 2.945, 13.4], [-10.113, 1.501, 13.401], [-6.782, 7.279, 13.401], [-11.355, 5.822, 13.397], [-8.056, 4.559, 13.358], [-6.817, 0.235, 13.356], [-13.886, 7.44, 13.356], [-3.482, 6.017, 13.353], [-12.649, 3.112, 13.351], [-2.227, 1.677, 13.356], [-3.916, 5.851, 10.23], [-2.667, 1.522, 10.23], [-7.249, 0.078, 10.23], [-14.331, 7.294, 10.23], [-8.499, 4.408, 10.23], [-13.081, 2.965, 10.23], [-9.849, 1.621, 10.244], [-11.099, 5.95, 10.244], [-15.681, 4.507, 10.244], [-5.267, 3.064, 10.244], [-14.431, 0.178, 10.244], [-6.516, 7.393, 10.244], [-5.333, 3.043, 7.098], [-6.583, 7.372, 7.098], [-11.165, 5.929, 7.098], [-15.748, 4.486, 7.098], [-9.916, 1.6, 7.098], [-14.498, 0.157, 7.098], [-13.765, 7.472, 7.107], [-12.516, 3.143, 7.107], [-2.101, 1.7, 7.107], [-6.684, 0.257, 7.107], [-3.351, 6.029, 7.107], [-7.933, 4.586, 7.107]]}}, {"contact_thickness": "8 planes", "contact_strains": [0.0126, -0.0123], "area_A2": 129.84, "weight": 0.5, "values": {"electron_barrier_eV": 2.789, "hole_barrier_eV": 2.832, "work_function_of_slab_underside_eV": 4.11, "vacuum_level_change_on_adding_sheet_eV": -0.3, "rigid_work_of_separation_J_per_m2": 0.278, "spacing_between_outer_planes_A": 3.666}, "largest_force_eV_per_A": 0.022, "structure_from_learned_potential": {"cell_A": [[-2.499, 8.658, 0.0], [-14.997, 0.0, 0.0], [0.0, 0.0, 27.209]], "symbols": ["B", "N", "B", "N", "B", "N", "B", "N", "B", "N", "B", "N", "B", "N", "B", "N", "B", "N", "B", "N", "B", "N", "B", "N", "B", "N", "B", "N", "B", "N", "B", "N", "B", "N", "B", "N", "B", "N", "B", "N", "B", "N", "B", "N", "B", "N", "B", "N", "Bi", "Bi", "Bi", "Bi", "Bi", "Bi", "Bi", "Bi", "Bi", "Bi", "Bi", "Bi", "Bi", "Bi", "Bi", "Bi", "Bi", "Bi", "Bi", "Bi", "Bi", "Bi", "Bi", "Bi", "Bi", "Bi", "Bi", "Bi", "Bi", "Bi", "Bi", "Bi", "Bi", "Bi", "Bi", "Bi", "Bi", "Bi", "Bi", "Bi", "Bi", "Bi", "Bi", "Bi", "Bi", "Bi", "Bi", "Bi"], "positions_A": [[-18.147, 5.522, 20.205], [-18.146, 6.966, 20.199], [-19.396, 7.687, 20.201], [-19.396, 9.13, 20.201], [-20.648, 9.851, 20.206], [-20.647, 11.294, 20.204], [-21.895, 12.016, 20.206], [-21.896, 13.459, 20.198], [-15.646, 5.524, 20.205], [-15.647, 6.965, 20.206], [-16.896, 7.686, 20.209], [-16.896, 9.13, 20.208], [-18.147, 9.852, 20.206], [-18.148, 11.295, 20.196], [-19.397, 12.015, 20.205], [-19.396, 13.459, 20.201], [-13.148, 5.521, 20.2], [-13.147, 6.965, 20.198], [-14.398, 7.687, 20.209], [-14.398, 9.13, 20.201], [-15.646, 9.851, 20.203], [-15.647, 11.295, 20.204], [-16.898, 12.016, 20.2], [-16.897, 13.459, 20.197], [-10.647, 5.522, 20.205], [-10.648, 6.966, 20.201], [-11.897, 7.687, 20.201], [-11.898, 9.13, 20.201], [-13.149, 9.85, 20.208], [-13.148, 11.294, 20.203], [-14.396, 12.016, 20.207], [-14.397, 13.459, 20.199], [-8.149, 5.524, 20.204], [-8.15, 6.966, 20.202], [-9.399, 7.686, 20.207], [-9.399, 9.13, 20.205], [-10.65, 9.853, 20.2], [-10.649, 11.295, 20.191], [-11.898, 12.016, 20.2], [-11.898, 13.46, 20.201], [-5.648, 5.522, 20.198], [-5.648, 6.965, 20.199], [-6.9, 7.688, 20.207], [-6.9, 9.13, 20.2], [-8.148, 9.851, 20.206], [-8.149, 11.294, 20.206], [-9.4, 12.016, 20.201], [-9.398, 13.459, 20.195], [0.249, 0.053, 16.623], [-0.998, 4.383, 16.624], [-5.58, 2.938, 16.625], [-10.157, 1.505, 16.626], [-6.829, 7.26, 16.624], [-11.414, 5.827, 16.622], [-8.182, 4.525, 16.627], [-6.927, 0.198, 16.627], [-14.008, 7.424, 16.625], [-3.599, 5.976, 16.625], [-12.763, 3.091, 16.627], [-2.345, 1.651, 16.626], [-3.916, 5.851, 13.611], [-2.667, 1.522, 13.611], [-7.249, 0.078, 13.611], [-14.331, 7.294, 13.611], [-8.499, 4.408, 13.611], [-13.081, 2.965, 13.611], [-9.849, 1.621, 13.605], [-11.099, 5.95, 13.605], [-15.681, 4.507, 13.605], [-5.267, 3.064, 13.605], [-14.431, 0.178, 13.605], [-6.516, 7.393, 13.605], [-5.333, 3.043, 10.037], [-6.583, 7.372, 10.037], [-11.165, 5.929, 10.037], [-15.748, 4.486, 10.037], [-9.916, 1.6, 10.037], [-14.498, 0.157, 10.037], [-13.765, 7.472, 10.046], [-12.516, 3.143, 10.046], [-2.101, 1.7, 10.046], [-6.684, 0.257, 10.046], [-3.351, 6.029, 10.046], [-7.933, 4.586, 10.046], [-6.75, 0.236, 7.031], [-8.0, 4.565, 7.031], [-12.582, 3.122, 7.031], [-2.168, 1.679, 7.031], [-13.832, 7.451, 7.031], [-3.418, 6.008, 7.031], [-15.182, 4.664, 7.0], [-13.932, 0.335, 7.0], [-6.018, 7.55, 7.0], [-10.6, 6.107, 7.0], [-4.768, 3.221, 7.0], [-9.35, 1.778, 7.0]]}, "structure_after_dft": {"cell_A": [[-2.499, 8.658, 0.0], [-14.997, 0.0, 0.0], [0.0, 0.0, 27.209]], "symbols": ["B", "N", "B", "N", "B", "N", "B", "N", "B", "N", "B", "N", "B", "N", "B", "N", "B", "N", "B", "N", "B", "N", "B", "N", "B", "N", "B", "N", "B", "N", "B", "N", "B", "N", "B", "N", "B", "N", "B", "N", "B", "N", "B", "N", "B", "N", "B", "N", "Bi", "Bi", "Bi", "Bi", "Bi", "Bi", "Bi", "Bi", "Bi", "Bi", "Bi", "Bi", "Bi", "Bi", "Bi", "Bi", "Bi", "Bi", "Bi", "Bi", "Bi", "Bi", "Bi", "Bi", "Bi", "Bi", "Bi", "Bi", "Bi", "Bi", "Bi", "Bi", "Bi", "Bi", "Bi", "Bi", "Bi", "Bi", "Bi", "Bi", "Bi", "Bi", "Bi", "Bi", "Bi", "Bi", "Bi", "Bi"], "positions_A": [[-18.149, 5.518, 20.242], [-18.148, 6.961, 20.248], [-19.398, 7.682, 20.238], [-19.398, 9.125, 20.238], [-20.648, 9.847, 20.229], [-20.648, 11.29, 20.237], [-21.898, 12.012, 20.237], [-21.898, 13.454, 20.24], [-15.649, 5.518, 20.231], [-15.649, 6.961, 20.232], [-16.899, 7.682, 20.24], [-16.899, 9.126, 20.249], [-18.149, 9.847, 20.238], [-18.149, 11.29, 20.234], [-19.399, 12.012, 20.235], [-19.398, 13.454, 20.245], [-13.15, 5.518, 20.236], [-13.15, 6.961, 20.239], [-14.4, 7.683, 20.23], [-14.4, 9.126, 20.236], [-15.649, 9.847, 20.238], [-15.65, 11.29, 20.241], [-16.899, 12.012, 20.232], [-16.899, 13.455, 20.231], [-10.65, 5.518, 20.238], [-10.65, 6.962, 20.241], [-11.9, 7.683, 20.236], [-11.9, 9.126, 20.236], [-13.15, 9.847, 20.233], [-13.15, 11.291, 20.244], [-14.4, 12.012, 20.243], [-14.4, 13.455, 20.248], [-8.151, 5.518, 20.233], [-8.151, 6.961, 20.239], [-9.4, 7.682, 20.237], [-9.4, 9.126, 20.243], [-10.65, 9.848, 20.231], [-10.651, 11.29, 20.228], [-11.9, 12.012, 20.231], [-11.9, 13.455, 20.238], [-5.652, 5.518, 20.234], [-5.651, 6.961, 20.238], [-6.901, 7.683, 20.23], [-6.901, 9.126, 20.231], [-8.151, 9.847, 20.238], [-8.152, 11.29, 20.247], [-9.401, 12.012, 20.233], [-9.401, 13.455, 20.236], [0.26, 0.063, 16.572], [-1.009, 4.385, 16.572], [-5.578, 2.934, 16.57], [-10.172, 1.493, 16.572], [-6.84, 7.27, 16.572], [-11.415, 5.814, 16.569], [-8.143, 4.547, 16.56], [-6.907, 0.223, 16.558], [-13.977, 7.43, 16.559], [-3.568, 6.008, 16.557], [-12.74, 3.102, 16.554], [-2.314, 1.662, 16.559], [-3.916, 5.851, 13.515], [-2.667, 1.522, 13.515], [-7.249, 0.078, 13.515], [-14.331, 7.294, 13.515], [-8.499, 4.408, 13.515], [-13.081, 2.965, 13.515], [-9.849, 1.621, 13.508], [-11.099, 5.95, 13.508], [-15.681, 4.507, 13.508], [-5.267, 3.064, 13.508], [-14.431, 0.178, 13.508], [-6.516, 7.393, 13.508], [-5.333, 3.043, 10.08], [-6.583, 7.372, 10.08], [-11.165, 5.929, 10.08], [-15.748, 4.486, 10.08], [-9.916, 1.6, 10.08], [-14.498, 0.157, 10.08], [-13.765, 7.472, 10.085], [-12.516, 3.143, 10.085], [-2.101, 1.7, 10.085], [-6.684, 0.257, 10.085], [-3.351, 6.029, 10.085], [-7.933, 4.586, 10.085], [-6.75, 0.236, 7.039], [-8.0, 4.565, 7.039], [-12.582, 3.122, 7.039], [-2.168, 1.679, 7.039], [-13.832, 7.451, 7.039], [-3.418, 6.008, 7.039], [-15.182, 4.664, 7.017], [-13.932, 0.335, 7.017], [-6.018, 7.55, 7.017], [-10.6, 6.107, 7.017], [-4.768, 3.221, 7.017], [-9.35, 1.778, 7.017]]}}], "notes_on_the_results": {"known_limit": "A grown sheet's large moiré, with its tightly and loosely bound regions, isn't represented. Free h-BN's calculated conduction edge lies at Γ and near the vacuum level, so it is probably a diffuse state outside the sheet, which a contact would move. It was shifted rigidly all the same. The barrier to the sheet's own band at K is about 0.5 eV higher. The relaxation finds one minimum, from a learned potential's choice, though the sheet may have both a close one and a distant one. "}, "run_times": ["starting structure from the learned potential PET-MAD, 2 runs (84 to 96 atoms): 33 to 34 s each on 16 vCPUs (AMD EPYC).", "r²SCAN+rVV10 relaxation in our DFT code (84 atoms): 430 s on 16 vCPUs (AMD EPYC).", "r²SCAN+rVV10 single point in our DFT code, 2 runs (84 to 96 atoms): 80 to 114 s each on 60 vCPUs (AMD EPYC).", "r²SCAN+rVV10 single points on the whole and its two parts in our DFT code (84 atoms): 135 s on 16 vCPUs (AMD EPYC).", "r²SCAN+rVV10 relaxation in our DFT code (96 atoms): 171 s on 60 vCPUs (AMD EPYC).", "r²SCAN+rVV10 single points on the whole and its two parts in our DFT code (96 atoms): 96 s on 60 vCPUs (AMD EPYC)."]}